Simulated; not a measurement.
{"material": "amorphous C₆₈H₃₂ at 1.969 g/cm³", "family": "covalent amorphous films", "design": {"base": "C", "second": "H", "second_percent": 32, "third": null, "third_percent": 0, "fourth": null, "fourth_percent": 0, "packing": 72}, "nominal_atomic_percent": {"C": 68.0, "H": 32.0}, "method": "Learned potentials (NEPs) cooled 6 melts of about 131 atoms (starting temperature 4000 K) at 8.8 to 140 K/ps, at the design's density. Of several coolings of each, the amorphous one of lowest energy was annealed by the learned potential PET-MAD. The amorphous ones were 5 from NEP89. r²SCAN+rVV10 then relaxed each glass's atoms at 0 K. Springs hindered gas molecules from forming while it was hot, and where there is Si they also hinder any O from bonding to C or H. The density is an input. So fast a quench leaves far more dangling bonds than a real film has, and the composition may really crystallise or unmix. VASP then calculated the cells in r²SCAN+rVV10 at one k-point, without spin. A cell counts as relaxed if no force is over 0.15 eV/Å. A learned potential proposes how the ions follow a strain or a field, and directions in which it slides are pinned. That can leave one cell's modulus a fifth too high. The moduli are Voigt's averages, an upper bound. Neighbours are counted within 0.4 Å of the sum of their covalent radii but not across four-membered rings, and their means are over the atoms other than hydrogen. The mean bond length averages each kind of bond's median, and leaves out bonds to hydrogen. The formation energy is from the elements' crystals and molecules, whose runs had their own cutoff and k-meshes, with no correction. The electrons' responses are plain r²SCAN's. The spectrum is of independent electrons on a finer mesh, with the empty bands raised by HSE06's shift. The index is at 633 nm, from ε∞ in a finite field, with that spectrum's dispersion. A defect's absorption can pull a cell's index below √ε∞.", "check_against_measurements": {"summary": "Against measurements on deposited films, at their measured densities, this method's mean error, and its root-mean-square error in a change, were: Young's modulus 15% high and 31% (9 cases, and 4 with no value); index 31% high and 76% (10 cases, and 7 with no value); dielectric constant κ 4% low and 23% (13 cases, and 1 with no value). Over amorphous materials of all sorts, they were 1% high and 2% for 50 bond lengths, and 1% high and 13% for 53 coordination numbers. The index did no better than predicting no change. No formation energy or thermal conductivity was compared.", "properties": {"Young's modulus": {"bar": "missed, with an error in a change of 31%, against a bar of 22% and 143% for predicting no change", "least_change_taken_as_resolved": "37%"}, "dielectric constant κ": {"bar": "missed, with an error in a change of 23%, against a bar of 15% and 40% for predicting no change", "least_change_taken_as_resolved": "27%"}, "mean bond length": {"bar": "missed, with an error in a change of 2.7% among films, against a bar of 2% and 22% for predicting no change", "least_change_taken_as_resolved": "4%"}, "mean coordination number": {"bar": "missed, with an error in a change of 13% (15% among films), against a bar of 10% and 69% for predicting no change", "least_change_taken_as_resolved": "17%"}}, "failed": {"refractive index": "an error in a change of 76%, against a bar of 3.5% and 18% for predicting no change"}}, "caution": "Some of these results are doubtful; see the notes after them.", "density_g_per_cm3": {"mean": 1.969, "standard_error": 0.0, "cells": 5}, "youngs_modulus_gpa": {"mean": 152.599, "standard_error": 5.955, "cells": 5}, "mean_coordination": {"mean": 3.251, "standard_error": 0.013, "cells": 5}, "mean_bond_length_angstrom": {"mean": 1.44, "standard_error": 0.008, "cells": 5}, "formation_energy_ev_per_atom": {"mean": 0.223, "standard_error": 0.019, "cells": 5}, "pressure_gpa": {"mean": 6.04, "standard_error": 0.754, "cells": 5}, "reuss_lower_bound_on_youngs_modulus_gpa": 105.178, "neighbours": {"C": {"C": {"number": 2.78, "median_distance_angstrom": 1.44}, "H": {"number": 0.471, "median_distance_angstrom": 1.088}}, "H": {"C": {"number": 1.0, "median_distance_angstrom": 1.088}}}, "notes_on_the_results": {"remarks": ["1 of the 6 melts ended with crystallites or stacked layers, and is left out.", "Cell 1 gave no response to a field. Its gap in r²SCAN is under 0.25 eV, which is too narrow for a finite field.", "Cell 2 gave no response to a field. Its gap in r²SCAN is under 0.25 eV, which is too narrow for a finite field.", "Cell 3 gave no response to a field. Its gap in r²SCAN is under 0.25 eV, which is too narrow for a finite field.", "HSE06's highest filled and lowest empty levels at Γ, which may be a defect's, lie 0.28, 0.24, 0.24 eV apart in the cells. It puts the six levels on each side of the gap 0.56 eV further apart, on average, than r²SCAN does."]}, "run_times": ["melt and quenches on learned NEPs in LAMMPS, and an anneal on PET-MAD-S 1.6, 6 runs (131 to 132 atoms): 6,972 to 8,831 s each on 4 vCPUs (AMD EPYC).", "r²SCAN+rVV10 relaxation in VASP, 5 runs (131 to 132 atoms): 279 to 1,771 s each on 16 vCPUs (AMD EPYC, Intel Xeon).", "a step, with no result, 3 runs: 52 to 192 s each on 16 vCPUs (AMD EPYC).", "r²SCAN+rVV10 elastic constants in VASP, 5 runs (131 to 132 atoms): 604 to 3,308 s each on 16 vCPUs (AMD EPYC, Intel Xeon).", "HSE06 levels in VASP, 3 runs (131 atoms): 63 to 407 s each on 16 vCPUs (AMD EPYC, Intel Xeon).", "r²SCAN optical spectrum in VASP, 3 runs (131 atoms): 272 to 1,010 s each on 16 vCPUs (AMD EPYC, Intel Xeon)."]}